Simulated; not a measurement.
{"formula": "Ti15NbO32", "space_group": "P-4m2", "property": "plasma frequency and Fermi velocity", "method": {"name": "r²SCAN+U (U = 1.4 eV on Ti)", "program": "The DFT code and BoltzTraP2 26.3.1", "known_error": "In our tests on 28 metals, its plasma frequencies missed the measured ones by 13% in the median and were mostly too high, most of all in the magnets Fe and FeSn, at 1.7 and 2.6 times the measured."}, "notes": ["BoltzTraP2 interpolated the bands from 273 irreducible k-points. The sums over the Fermi surface are at 300 K, without spin–orbit coupling. The plasma frequency is Drude's, unscreened. All electrons are taken to have one mean free path λ, which isn't calculated. Correlations that make electrons heavier are left out."], "caution": "The crystal's structure or ground state is in some doubt; see the notes after the results.", "values": {"plasma_frequency_eV": 1.46, "rms_fermi_velocity_1e5_m_per_s": 3.09, "resistivity_times_mean_free_path_1e-16_ohm_m2": 75.2, "lowest_plasma_frequency_eV": 0.39, "highest_plasma_frequency_eV": 1.77, "resistivity_times_mean_free_path_along_best_axis_1e-16_ohm_m2": 52.2, "resistivity_times_mean_free_path_along_worst_axis_1e-16_ohm_m2": 622}, "structure": {"cell": {"a": 7.601, "c": 9.61}, "sites": [["Ti", "1a", 0, 0, 0], ["Ti", "2g", 0, 0.5, 0.001], ["Ti", "4i", 0.2478, 0.2478, 0.5], ["Ti", "4j", 0.2494, 0, 0.7508], ["Ti", "4k", 0.2459, 0.5, 0.7429], ["Nb", "1b", 0.5, 0.5, 0], ["O", "2e", 0, 0, 0.207], ["O", "2f", 0.5, 0.5, 0.2097], ["O", "2g", 0, 0.5, 0.2062], ["O", "2g", 0, 0.5, 0.791], ["O", "4j", 0.2495, 0, 0.5426], ["O", "4j", 0.2504, 0, 0.9575], ["O", "4k", 0.249, 0.5, 0.9556], ["O", "4k", 0.2488, 0.5, 0.5418], ["O", "8l", 0.2496, 0.2499, 0.2933]], "relaxed_in": "r²SCAN+U (U = 1.4 eV on Ti)", "starting_structure": "a calculated one from the Materials Project"}, "ground_state": {"method": "r²SCAN+U", "program": "dft", "energy_above_hull_meV_per_atom": 0, "magnetic_order": "none"}, "notes_on_the_results": {"notes": ["The plasma frequency is 1.77 eV in the ab plane and 0.39 along c, with a root mean square of 1.46. On their own k-mesh, these sums have 0.098 states per eV and atom at the Fermi level.", "The resistivity times λ is 52.2 × 10⁻¹⁶ Ω m² in the ab plane and 622 along c, with a harmonic mean of 75.2.", "The remaining notes are on the crystal's structure and ground state.", "The ground state's Fermi level lies about 0.4 eV above a gap of about 2.7 eV, with 1 electron between them for every 48 atoms. A functional without exact exchange, or a high symmetry, can spread out a carrier that the real crystal traps.", "The crystal comes out as a metal with its U, which suits insulators: a U favours moments, and an order of charges or orbitals that would open a gap can be missed."]}, "run_times": {"this_property": ["r²SCAN+U single point with band energies, 7 runs (48 atoms, 245 k-points): from 48 s (bands at 24 k-points) to 4.0 min (bands at 320 k-points) on 16 vCPUs (AMD EPYC), summing to 18 min.", "BoltzTraP2, band interpolation and Boltzmann transport, 4 runs (48 atoms, 8 bands): from 2 s (24 irreducible k-points) to 2 s (273 irreducible k-points) on 4 vCPUs (AMD EPYC), summing to 8 s.", "Together these used 4.8 vCPU-hours."]}}